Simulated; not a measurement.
{"formula": "CeIrH4", "space_group": "C2/c", "property": "effective masses", "method": {"name": "r²SCAN without spin–orbit coupling or phonons, as the bare bands' conductivity masses, averaged over each edge's carriers at 300 K", "program": "The DFT code and BoltzTraP2 26.3.1", "known_error": "We have no test on magnets or on bands as narrow as its holes', whose masses depend strongly on the functional, and whose real carriers often hop as small polarons."}, "notes": ["A carrier's mass is the harmonic mean over directions.", "The distance to the next band is the least at one k-point, among the states within 0.1 eV of the edge.", "The masses are averaged over magnetic domains.", "Spin–orbit coupling on its heavy atoms can change the masses markedly.", "The moments are held in their order, which a real crystal may have lost at 300 K. Another order, even of nearly the same energy, can halve or double a heavy mass.", "Values are capped at 50 mₑ. A heavier mass is only rough, and the interpolation's noise can make it far too light.", "The remaining notes are on the crystal's structure and ground state.", "r²SCAN leaves the 4f electron of trivalent Ce at the Fermi level, which can make an insulator a metal. A partly filled 4f shell has several states in r²SCAN, and a calculation can end in one that is up to 0.1 eV per atom above the lowest.", "Beside the open 4f shell of trivalent Ce, Eu or Yb, the gap in r²SCAN usually opens at the 4f levels, and was 4 to 8 times too narrow in our tests on five oxides.", "r²SCAN can choose the wrong magnetic order, or give one to a crystal that really has none."], "caution": "Some of these results are doubtful; see the notes after them.", "structure": {"cell": {"a": 7.967, "b": 4.589, "c": 7.364, "beta": 106.53}, "sites": [["Ce", "4e", 0, 0.2099, 0.25], ["Ir", "4c", 0.25, 0.25, 0], ["H", "8f", 0.035, 0.2973, 0.915], ["H", "8f", 0.2069, 0.0608, 0.5951]], "relaxed_in": "r²SCAN", "starting_structure": "a calculated one from the Alexandria database"}, "values": {"electron_mass_mₑ": 0.53, "electron_masses_by_direction_mₑ": {"at 12° from [10−1]": 0.39, "along b": 0.43, "at 7° from [101]": 1.2}, "electron_density_of_states_mass_mₑ": 0.87, "effective_density_of_conduction_states_at_300_K_per_cm3": 2e+19, "distance_to_the_next_conduction_band_of_its_spin_eV": 0.41, "hole_mass_mₑ": "over 50", "hole_masses_by_direction_mₑ": {"at 7° from the normal to the ab plane": "over 50", "along b": "over 50", "at 7° from a": "over 50"}, "hole_density_of_states_mass_mₑ": 41, "effective_density_of_valence_states_at_300_K_per_cm3": 6.6e+21, "distance_to_the_next_valence_band_of_its_spin_eV": 0.02}, "ground_state": {"method": "r²SCAN", "program": "dft", "energy_above_hull_meV_per_atom": 9, "magnetic_order": "antiferromagnetic", "kind_of_order_is_decided_in_this_method": false}, "notes_on_the_results": {"notes": ["Holes: 120 mₑ at 7° from the normal to the ab plane, 160 along b and 220 at 7° from a, with a harmonic mean of 160. Their density-of-states mass, with all bands and valleys, is 40.9 mₑ. At the edge's own wavevector, the next band of its spin lies 0.07 eV lower. Among the states within 0.1 eV of the edge, that vertical distance falls to about 0.02 eV.", "HSE06 puts a band edge in another valley, so the masses may differ from these.", "The gap of these bands, 0.31 eV, is well under HSE06's, 2.12, so their edges may be other states than the real ones, or have other shapes.", "The conduction band may be cerium's 4f, which r²SCAN misplaces.", "The magnetic cell is twice as large as the crystal's primitive cell. That folds the bands, so the next band can be the same one, brought from another wavevector.", "The remaining notes are on the crystal's structure and ground state.", "The magnetic order is undecided, since the states that were compared may fill their orbitals differently."]}, "run_times": {"this_property": ["r²SCAN single point with band energies, 6 runs (24 atoms, 160 k-points, spin-polarised): from 36 s (bands at 2 k-points) to 1.9 min (bands at 320 k-points) on 16 vCPUs (Intel Xeon), summing to 7.5 min.", "BoltzTraP2, band interpolation and Boltzmann transport (24 atoms, 8 bands, 604 irreducible k-points): 8 s on 4 vCPUs (Intel Xeon).", "Together these used 2.0 vCPU-hours."]}}